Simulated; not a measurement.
{"formula": "Ni3SnSe2S2", "space_group": "C2", "property": "Mössbauer parameters", "of": {"nucleus": "119Sn"}, "method": {"name": "r²SCAN", "program": "dft", "known_error": "In our tests its isomer shifts missed 27 measured ones by 0.12 mm/s on average, and its splittings were typically a quarter off, and too large for tin(II)."}, "notes": ["The parameters are for atoms at rest. Velocities are for the γ ray of 23.87 keV. The splitting has the sign of eQVzz, for the excited level's tabulated quadrupole moment Q of −132 mb (Stone, IAEA, INDC(NDS)-0833, 2021).", "The hyperfine field rests on the calculated magnetic order, leaves out its orbital and dipolar parts, and isn't given as a value. At Sb in Pd₂MnSb it was 15% too large (Phys. Rev. C 13, OSTI 7362589).", "The isomer shift is against CaSnO₃ or SnO₂, from the density at the nucleus by a straight line that is fitted to the measured shifts of 27 sites. How well it ranks similar crystals hasn't been tested.", "Spin–orbit coupling is left out, which can move the gradients at and beside Sn. In our tests it moved some heavy elements' by next to nothing, and Bi's in Bi₂Se₃ by over half.", "The gradients are those of the magnetic state, whose order, uneven filling of the orbitals or slight distortion can give a site a gradient or an asymmetry that the structure's symmetry forbids.", "The remaining notes are on the crystal's structure and ground state.", "Without a U, r²SCAN can turn an insulating sulfide or selenide with moments into a metal, as r²SCAN did GaV₄S₈ in our tests, though most such metals had no gap in HSE06 either.", "r²SCAN can give a metal moments that are too large, or that the real one lacks, and can choose the wrong order."], "caution": "The crystal's structure or ground state is in some doubt; see the notes after the results.", "values": {"sites": {"Sn": {"isomer_shift_mm_per_s": 2.16, "quadrupole_splitting_mm_per_s": -0.24, "Vzz_1e21_V_per_m2": 2.93, "asymmetry": 0.13, "Vzz_axis": "at 38° to its shortest bond (to S)", "contact_hyperfine_field_T": null}}}, "structure": {"cell": {"a": 12.119, "b": 5.326, "c": 5.614, "beta": 119.75}, "sites": [["Ni", "2a", 0, 0, 0], ["Ni", "4c", 0.2335, 0.4208, 0.2124], ["Sn", "2b", 0, 0.4384, 0.5], ["Se", "4c", 0.1361, 0.7161, 0.3598], ["S", "4c", 0.1357, 0.1453, 0.881]], "relaxed_in": "r²SCAN", "starting_structure": "a calculated one from the Open Quantum Materials Database"}, "ground_state": {"method": "r²SCAN", "program": "dft", "energy_above_hull_meV_per_atom": 109, "magnetic_order": "antiferromagnetic"}, "notes_on_the_results": {"notes": ["At Sn the calculation gives a contact hyperfine field of size 4.2 T.", "By Löwdin's projections, Sn's valence shell holds 1.40 s and 2.01 p electrons, of which the p orbital along the axis of Vzz holds 0.65 electrons, and the two across it 0.68 each on average. These counts move charge from anions to cations, so they compare only between sites with like neighbours, and to about 0.03 electron. In our tests an imbalance of under 0.2 electron followed the gradient poorly. In a few test crystals an s electron was worth about +3.6 mm/s of shift, and a p electron −0.4.", "The remaining notes are on the crystal's structure and ground state.", "In its magnetic order, a distortion strains the crystal by up to 0.6% and shifts atoms by up to 0.01 Å, which is averaged out in the structure that is given."]}, "run_times": {"this_property": ["r²SCAN single point with electric field gradients, 2 runs (16 atoms, spin-polarised): 3.1 min (320 k-points) and 8.2 min (648 k-points) on 16 vCPUs (AMD EPYC).", "r²SCAN single point (16 atoms, 300 k-points, spin-polarised): 2.8 min on 16 vCPUs (AMD EPYC).", "Together these used 3.8 vCPU-hours."]}}